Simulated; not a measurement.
{"formula": "ZnRhF6", "space_group": "R-3", "property": "relaxed structure and formation energy", "method": {"name": "r²SCAN", "program": "dft", "known_error": "On oxides and halides in our tests, it missed measured formation enthalpies by 0.07 eV per atom and volumes by 1% on average. Its competing phases and elements may have used any of our builds. Put on one zero, their energies agreed within 0.13 meV per atom in nine of ten, but about one magnetic run in fifty ended in another state."}, "notes": ["A learned potential took the relaxation's first steps, and DFT finished it. No distortion of lower symmetry was looked for, except any that an order of spins or orbitals brings, so the crystal may be unstable against one.", "The hull is built from a list of measured and predicted phases of these elements, in the same method. Most of those were relaxed by a learned potential and then loosely by DFT, which in a few left the potential's cell as it was.", "In our tests the cohesive energies of 22 transition metals missed by 0.4 eV per atom on average, and a compound carries its elements' errors in proportion.", "The formation energy is relative to hcp Zn, fcc Rh and F₂ molecules.", "Our list of phases has no other structure of this formula, so none was compared.", "The calculation leaves out spin–orbit coupling, which is strong on Rh, and can change or remove the moments, and with them the order and any gap.", "r²SCAN can choose the wrong magnetic order, or give one to a crystal that really has none."], "caution": "Some of these results are doubtful; see the notes after them.", "values": {"formation_energy_eV_per_atom": -2.046, "energy_above_hull_meV_per_atom": 0, "cohesive_energy_eV_per_atom": 3.57, "band_gap_eV": 0.35, "gap_is_direct": false, "least_direct_gap_eV": 0.37, "density_g_per_cm3": 4.79, "volume_Å3_per_atom": 12.22, "magnetic_order": "ferromagnetic", "kind_of_order_is_decided_in_this_method": false, "net_moment_μB_per_formula_unit": 1.0, "dimensions_of_bonding": 3, "is_polar": false, "nearest_neighbours_Å": {"Rh–F": 1.92, "Zn–F": 2.02}, "neighbours": {"Zn": "6 F at 2.02 Å [ZnF₆ octahedron]", "Rh": "6 F at 1.92 Å [RhF₆ octahedron]", "F": "1 Rh at 1.92 Å and 1 Zn at 2.02 Å (Rh–F–Zn 137°)"}, "shortest_distances_of_other_pairs_Å": {"Zn–Rh": 3.67}, "lowest_mixture_of_other_formulas": [{"formula": "ZnRhF7", "space_group": "Imma", "share_of_atoms": 0.562, "formation_energy_eV_per_atom": -1.901, "structure_is_from": "our own calculations"}, {"formula": "RhF3", "space_group": "R-3c", "share_of_atoms": 0.25, "formation_energy_eV_per_atom": -1.811, "structure_is_from": "the Materials Project"}, {"formula": "ZnF2", "space_group": "P4_2/mnm", "share_of_atoms": 0.188, "formation_energy_eV_per_atom": -2.591, "structure_is_from": "the Materials Project"}], "energy_above_that_mixture_meV_per_atom": -38}, "structure": {"cell": {"a": 4.978, "c": 13.664}, "sites": [["Zn", "3a", 0, 0, 0], ["Rh", "3b", 0, 0, 0.5], ["F", "18f", 0.0118, 0.3628, 0.2486]], "relaxed_in": "r²SCAN", "before_relaxation": {"source": "a calculated one from the Materials Project", "space_group": "R-3", "cell": {"a": 4.985, "c": 13.645}, "sites": [["Zn", "3a", 0, 0, 0], ["Rh", "3b", 0, 0, 0.5], ["F", "18f", 0.0118, 0.362, 0.2488]]}}, "notes_on_the_results": {"notes": ["Another state ties with parallel spins, which are shown by convention.", "The lowest orders that were compared lie within 1 meV per magnetic atom of each other, so in this method the crystal would order only below about 10 K, if at all, unless other pairs of spins couple more strongly.", "Through its 6 F, Zn shares corners with 6 Rh. Through its 6 F, Rh shares corners with 6 Zn.", "The relaxed crystal is itself among the listed phases, one from the Materials Project, and the Materials Project or the COD lists a sample in its space group.", "The magnetic order is undecided, since the lowest states are too close to rank with confidence.", "The gap depends on the order: in r²SCAN and on the same k-points, another state, with opposed spins and no net moment, has a gap that is 0.06 eV wider.", "The band gap is indirect, from a point near k = (0.28, −0.23, 0.69) to Γ. Both edges of the gap belong to the minority spin. The least direct gap within one spin lies at Γ. Here k is in the reciprocal axes of the conventional cell.", "Without a U, the gap in r²SCAN of a compound with moments on an open d shell can be several times too narrow."]}, "run_times": {"relaxation_and_ground_state": ["r²SCAN single point, 6 runs: from 6 s (8 atoms, 6×6×6 k-mesh, light settings) to 17 s (8 atoms, 8×8×8 k-mesh, spin-polarised) on 4 vCPUs (AMD EPYC), summing to 65 s.", "r²SCAN single point, 3 runs (16 atoms, spin-polarised): from 9 s (108 k-points, light settings) to 30 s (256 k-points) on 16 vCPUs (AMD EPYC), summing to 50 s.", "r²SCAN relaxation (8 atoms, 6×6×6 k-mesh, spin-polarised, 6 steps): 8 s on 16 vCPUs (AMD EPYC).", "r²SCAN single point with band energies, 2 runs (8 atoms, 8×8×8 k-mesh, spin-polarised): 10 s (bands at 33 k-points) and 16 s (bands at 247 k-points) on 16 vCPUs (AMD EPYC).", "Together these used 27 vCPU-minutes."]}}